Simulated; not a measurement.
{"series": "Crystals of Bi with 3 ligands bound by 1 O", "what_changes": "the ligands, or the crystal's form", "about": "These values are gathered from the members' own records, and the series may have further members that aren't given here. A pair of members is compared in the methods that have both. The methods disagree on it if two put it in opposite orders, each by more than any stated margin, and it's otherwise too close to tell if one is within that margin. Signs are counted likewise. A percentage is null where the mean size is within the margin. Agreement between methods doesn't show that they're right.", "quantities": [{"quantity": "the static energy of sublimation, in kJ/mol", "methods_and_checks": ["Plane-wave PAW DFT in VASP 6.6.1, at 520 eV, without spin–orbit coupling. rev-vdW-DF2 relaxed the crystal, with its cell and in its starting symmetry unless a mode at Γ proved clearly unstable, and the free molecule. r²SCAN-D4, r²SCAN+rVV10 and, in all but the dearest crystals, PBE0-D4 are single points on those structures. The compound is taken to stay this crystal and to evaporate whole: melting, other crystal forms, the loss of a ligand and decomposition weren't calculated, so a value doesn't show that it can be sublimed. In a check against measurements, rev-vdW-DF2 met our marks for enthalpies and temperatures, but missed our mark for changes between like compounds. They're mostly halides, carbonyls, cyclopentadienyls and β-diketonates, with no amide or alkoxide. Some vibrations, single points and gases' shapes were redone after its first scores. On 69 measured crystals the enthalpy's mean error was 13% in rev-vdW-DF2, 13% in r²SCAN-D4, 19% in r²SCAN+rVV10 and 11% in PBE0-D4, with biases of +8%, +3%, +17% and +3%. Part of that is the measurements', as two of one compound differ by 13% on average, in the 39 that have several. In rev-vdW-DF2 the change between 92 like pairs was off by 14 kJ/mol (81% of its mean size), with the right sign in 40 of the 53 changes of 10 kJ/mol or more. On 29, the kelvins at which a measured pressure is reached were off by 8%, 12%, 8% and 12%, in that order of methods, and the pressures by a mean 1.0, 1.6, 1.0 and 1.7 powers of ten. For the 16 metal-organics, hypothetical packings included, log10 of the calculated pressure over the measured one averaged +1.2, +1.9, +0.1 and +2.4, and 9 M(acac)3's entropies of sublimation were 12 to 20% too high, which r²SCAN+rVV10's high enthalpies offset. Hypothetical packings were off by 24% in 25 enthalpies and 15% in 6 temperatures, in rev-vdW-DF2. The worst temperature, ZrBr4's, was off by -44%."], "members": [{"member": "Bi(C3H5O)3 (C3H5O is C=CC[O-]) in P-1, COD 4315408", "rev-vdW-DF2": 166.0, "r²SCAN-D4": 164.5, "r²SCAN+rVV10": 176.4, "PBE0-D4": 165.0}, {"member": "Bi(OtBu)3 (OtBu is CC(C)(C)[O-]) in P6_3, COD 7024518", "rev-vdW-DF2": 120.2, "r²SCAN-D4": 112.6, "r²SCAN+rVV10": 127.4, "PBE0-D4": 111.2}, {"member": "Bi(C5H9O)3 (C5H9O is CC(C)=CC[O-]) in P2_1/c, COD 4315409", "note": "In the relaxed crystal Bi–O is over 4% from the measured length, so the spin, the functional or the measured structure may be wrong.", "rev-vdW-DF2": 186.4, "r²SCAN-D4": 177.1, "r²SCAN+rVV10": 193.3, "PBE0-D4": 171.4}, {"member": "Bi(C10H21O)3 (C10H21O is CC(C)C([O-])(C(C)C)C(C)C) in P2_1/c, COD 7024519", "rev-vdW-DF2": 172.0, "r²SCAN-D4": 145.9, "r²SCAN+rVV10": 174.8, "PBE0-D4": 136.5}], "agreement": {"margin": 2.0, "all methods": {"on_each_member's_sign": {"agree": 4, "disagree": 0}, "on_each_pair's_order": {"agree": 5, "disagree": 1}}, "r²SCAN-D4 against rev-vdW-DF2": {"on_each_member's_sign": {"agree": 4, "disagree": 0}, "on_each_pair's_order": {"agree": 5, "disagree": 1}, "mean_difference": -11.1, "mean_absolute_difference_as_percent_of_the_mean_size": 6.9, "mean_absolute_difference_in_changes_between_members_as_percent_of_their_mean_size": 36.9}, "r²SCAN+rVV10 against rev-vdW-DF2": {"on_each_member's_sign": {"agree": 4, "disagree": 0}, "on_each_pair's_order": {"agree": 5, "disagree": 0, "too_close_to_tell": 1}, "mean_difference": 6.83, "mean_absolute_difference_as_percent_of_the_mean_size": 4.2, "mean_absolute_difference_in_changes_between_members_as_percent_of_their_mean_size": 11.3}, "PBE0-D4 against rev-vdW-DF2": {"on_each_member's_sign": {"agree": 4, "disagree": 0}, "on_each_pair's_order": {"agree": 5, "disagree": 1}, "mean_difference": -15.1, "mean_absolute_difference_as_percent_of_the_mean_size": 9.4, "mean_absolute_difference_in_changes_between_members_as_percent_of_their_mean_size": 53.5}}}]}